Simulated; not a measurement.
{"formula": "Cs4AcU3Se8", "space_group": "R-3m", "property": "relaxed structure and formation energy", "method": {"name": "r²SCAN+rVV10", "program": "dft", "known_error": "On compounds of Pa to Cm in our tests, with or without rVV10, it missed over 50 measured formation enthalpies by 0.07 to 0.08 eV per atom and 147 volumes by 2.2% on average."}, "notes": ["A learned potential took the relaxation's first steps, and DFT finished it. No distortion of lower symmetry was looked for, except any that an order of spins or orbitals brings, so the crystal may be unstable against one.", "The values with spin–orbit coupling rest on a further run, with no atom moved and the spins started along c. All the others leave it out. With Pa to Cm we haven't tested the coupling's effect on the formation energy against measurement, and it can differ much between functionals and between programs.", "The hull is built from a list of measured and predicted phases of these elements, in the same method. Most of those were relaxed by a learned potential and then loosely by DFT, which in a few left the potential's cell as it was.", "In our tests the cohesive energies of Th to Cm missed by up to 1 eV per atom.", "A label such as Cs1 counts that element's sites, in the structure's order.", "The formation energy is relative to bcc Cs, fcc Ac, α-U and trigonal Se.", "Our list of phases has no other structure of this formula, so none was compared.", "A partly filled 5f shell has several states in r²SCAN, and a calculation can end in one that is up to 0.1 eV per atom above the lowest, with another gap and another ranking of the magnetic orders.", "The moments on uranium are the spins alone, without the orbital moment, which opposes the spin and is usually as large or larger. The real moments on uranium, and their order, may be quite different, or they may vanish.", "Actinium and uranium have no stable isotopes, so this crystal is radioactive.", "r²SCAN+rVV10 can choose the wrong magnetic order, or give one to a crystal that really has none."], "caution": "Some of these results are doubtful; see the notes after them.", "structure": {"cell": {"a": 8.842, "c": 25.027}, "sites": [["Cs", "3a", 0, 0, 0], ["Cs", "9e", 0.5, 0, 0], ["Ac", "3b", 0, 0, 0.5], ["U", "9d", 0.5, 0, 0.5], ["Se", "6c", 0, 0, 0.2299], ["Se", "18h", 0.1612, 0.8388, 0.1019]], "relaxed_in": "r²SCAN+rVV10", "before_relaxation": {"source": "a calculated one from the Alexandria database", "space_group": "R-3m", "cell": {"a": 8.76, "c": 25.31}, "sites": [["Cs", "3a", 0, 0, 0], ["Cs", "9e", 0.5, 0, 0], ["Ac", "3b", 0, 0, 0.5], ["U", "9d", 0.5, 0, 0.5], ["Se", "6c", 0, 0, 0.2279], ["Se", "18h", 0.1588, 0.8412, 0.1029]]}}, "values": {"formation_energy_eV_per_atom": -1.735, "energy_above_hull_meV_per_atom": 9, "cohesive_energy_eV_per_atom": 4.65, "band_gap_eV": 0.07, "density_g_per_cm3": 6.19, "volume_Å3_per_atom": 35.3, "magnetic_order": "ferromagnetic", "kind_of_order_is_decided_in_this_method": false, "net_moment_μB_per_formula_unit": 9.0, "formation_energy_with_spin_orbit_eV_per_atom": -1.71, "band_gap_with_spin_orbit_eV": 0.0, "dimensions_of_bonding": 3, "is_polar": false, "nearest_neighbours_Å": {"U–Se": 2.99, "Ac–Se": 3.09, "Cs–Se": 3.55}, "neighbours": {"Cs1": "6 Se at 3.55 Å", "Cs2": "6 Se (2 at 3.63 and 4 at 3.64 Å) [CsSe₆ octahedron, angles 75 to 105°]", "Ac": "6 Se at 3.09 Å [AcSe₆ octahedron, angles 85 to 95°]", "U": "6 Se (4 at 2.99 and 2 at 3.00 Å) [USe₆ octahedron, angles 85 to 95°]", "Se1": "3 U at 3.00 Å and 3 Cs at 3.63 Å", "Se2": "2 U at 2.99 Å, 1 Ac at 3.09 Å and 3 Cs (1 at 3.55 and 2 at 3.64 Å)"}, "lowest_mixture_of_other_formulas": [{"formula": "CsUSe2", "space_group": "P6_3/mmc", "share_of_atoms": 0.75, "formation_energy_eV_per_atom": -1.624, "structure_is_from": "Alexandria"}, {"formula": "CsAcSe2", "space_group": "R-3m", "share_of_atoms": 0.25, "formation_energy_eV_per_atom": -2.103, "structure_is_from": "Alexandria"}], "energy_above_that_mixture_meV_per_atom": 9}, "notes_on_the_results": {"notes": ["Through its 6 Se, Ac shares edges with 6 U. Through its 6 Se, U shares edges with 2 Ac and 4 U. That count leaves out Cs.", "The magnetic order is undecided, since the lowest states are too close to rank with confidence.", "Whether the band gap is direct is left open, since the calculated cell is nearly 4 copies of a smaller one, whose bands it folds together. r²SCAN puts the filled 5f levels of uranium too high and the empty ones too low, so the real gap may be much wider than r²SCAN's.", "With spin–orbit coupling it has no gap, as the valence and conduction bands, of both spins together, overlap by at least 0.14 eV."]}, "run_times": {"relaxation_and_ground_state": ["The learned potential PET-OMat, first guess at the structure, which DFT may not use (16 atoms): 13 s on 4 vCPUs (AMD EPYC).", "r²SCAN+rVV10 single point, 2 runs (16 atoms): 90 s (4×4×4 k-mesh, light settings) and 5.2 min (25 k-points, spin-polarised) on 4 vCPUs (Intel Xeon).", "r²SCAN+rVV10 single point, 4 runs (spin-polarised, light settings): from 5.3 min (16 atoms, 4×4×4 k-mesh) to 35 min (32 atoms, 32 k-points) on 16 vCPUs (Intel Xeon), summing to 64 min.", "r²SCAN+rVV10 single point (32 atoms, 242 k-points, spin-polarised): 26 min on 32 vCPUs (Intel Xeon).", "r²SCAN+rVV10 relaxation, 5 runs (spin-polarised): from 7.7 min (16 atoms, 108 k-points, 5 steps) to 47 min (32 atoms, 256 k-points, 2 steps) on 16 vCPUs (Intel Xeon), summing to 90 min.", "r²SCAN+rVV10 relaxation, 3 runs (spin-polarised): from 16 min (32 atoms, 49 k-points, 2 steps) to 28 min (32 atoms, 49 k-points, 4 steps) on 32 vCPUs (Intel Xeon), summing to 61 min.", "r²SCAN+rVV10 relaxation, with its SCF unconverged (16 atoms, 432 k-points, spin-polarised): 9.9 min on 16 vCPUs (Intel Xeon).", "r²SCAN+rVV10 single point with band energies, 4 runs (16 atoms, 8×8×8 k-mesh, spin-polarised): from 14 min (bands at 4 k-points) to 37 min (bands at 60 k-points) on 32 vCPUs (Intel Xeon), summing to 83 min.", "r²SCAN+rVV10 single point with band energies (16 atoms, 4×4×4 k-mesh, bands at 11 k-points, spin-polarised): 6.3 min on 16 vCPUs (Intel Xeon).", "r²SCAN+rVV10+SOC single point with band energies (16 atoms, 4×4×4 k-mesh, bands at 11 k-points): 8.9 min on 16 vCPUs (AMD EPYC).", "Together these used 139 vCPU-hours."]}}